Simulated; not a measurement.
{"series": "A molecule breaks one of a surface atom's bonds (the etchant: HF; the surface: Si(111), with one CH₃ on each top Si atom; the site: 1; the bond: to *Si (a back bond); the atom's end groups: (CH₃); the atom's bonds to the solid: 3)", "what_changes": "the proton's relay", "about": "These values are gathered from the members' own records, and the series may have further members that aren't given here. A pair of members is compared in the methods that have both. The methods disagree on it if two put it in opposite orders, each by more than any stated margin, and it's otherwise too close to tell if one is within that margin. Signs are counted likewise. A percentage is null where the mean size is within the margin. Agreement between methods doesn't show that they're right.", "quantities": [{"quantity": "the barrier from the lowest earlier minimum on the surface to the saddle, in eV", "methods_and_checks": [{"for": ["HF", "H₂O"], "about": "Plane-wave PAW DFT on slabs in VASP 6.6.1, with no zero-point terms. A learned potential proposed the structures, r²SCAN+rVV10 converged them, and any other method is a single point on those. Where 17 saddles from the same search were set against experiments, mostly for small molecules on silicon and metals, r²SCAN+rVV10's energy from the gas was off by 0.38 eV on average (70% of their mean size), and too low in 16. Against seven measured activation energies of eliminations from silanes, halodisilanes and germanes in the gas, r²SCAN+rVV10 with zero-point terms was off by 0.18 eV on average (8%), and missed our mark on the changes between like reactions (0.28 eV off, or about 100% of their mean size). On those molecules ωB97M-V (7%) and CCSD(T) (5%) met our marks. The highest step of one atom's removal didn't predict the measured activation energies of eight whole etches of Si and SiO₂, and missed our mark. Three of those, all by halogens or their atoms, had a stage for which no path to a stable product was found, and the other five were off by 0.8 eV on average (about 80%). These checks, and any counts of repeated searches, are from calculations in our DFT code, another code. The quickest 26 of 28 steps that were searched afresh in both codes had the same sort of outcome, though in one a search found only a part of the path. Their r²SCAN+rVV10 barriers and other energies differed by a mean 0.018 eV (under 2%), and by at most 0.05 eV but for two reaction energies (0.13 and 0.28 eV), whose searches probably found different products. The other 2 weren't compared. RPBE has no dispersion term, so can put a state that dispersion binds, as it does a large adsorbed molecule, far too high. The methods' agreement is therefore also counted without it. A value “on a cluster” is a hybrid's on the slab, corrected to the named method on a cluster that is cut from it, and so isn't independent of that hybrid's."}, {"for": ["none"], "about": "Plane-wave PAW DFT on slabs in VASP 6.6.1, with no zero-point terms. A learned potential proposed the structures, r²SCAN+rVV10 converged them, and any other method is a single point on those. Where 17 saddles from the same search were set against experiments, mostly for small molecules on silicon and metals, r²SCAN+rVV10's energy from the gas was off by 0.38 eV on average (70% of their mean size), and too low in 16. Against seven measured activation energies of eliminations from silanes, halodisilanes and germanes in the gas, r²SCAN+rVV10 with zero-point terms was off by 0.18 eV on average (8%), and missed our mark on the changes between like reactions (0.28 eV off, or about 100% of their mean size). On those molecules ωB97M-V (7%) and CCSD(T) (5%) met our marks. The highest step of one atom's removal didn't predict the measured activation energies of eight whole etches of Si and SiO₂, and missed our mark. Three of those, all by halogens or their atoms, had a stage for which no path to a stable product was found, and the other five were off by 0.8 eV on average (about 80%). These checks, and any counts of repeated searches, are from calculations in our DFT code, another code. The quickest 26 of 28 steps that were searched afresh in both codes had the same sort of outcome, though in one a search found only a part of the path. Their r²SCAN+rVV10 barriers and other energies differed by a mean 0.018 eV (under 2%), and by at most 0.05 eV but for two reaction energies (0.13 and 0.28 eV), whose searches probably found different products. The other 2 weren't compared. RPBE has no dispersion term, so can put a state that dispersion binds, as it does a large adsorbed molecule, far too high. The methods' agreement is therefore also counted without it."}]}, {"quantity": "the largest rise on the whole way from the reactants to the products, any desorption included, in eV", "methods_and_checks": [{"for": ["HF", "H₂O"], "about": "Plane-wave PAW DFT on slabs in VASP 6.6.1, with no zero-point terms. A learned potential proposed the structures, r²SCAN+rVV10 converged them, and any other method is a single point on those. Where 17 saddles from the same search were set against experiments, mostly for small molecules on silicon and metals, r²SCAN+rVV10's energy from the gas was off by 0.38 eV on average (70% of their mean size), and too low in 16. Against seven measured activation energies of eliminations from silanes, halodisilanes and germanes in the gas, r²SCAN+rVV10 with zero-point terms was off by 0.18 eV on average (8%), and missed our mark on the changes between like reactions (0.28 eV off, or about 100% of their mean size). On those molecules ωB97M-V (7%) and CCSD(T) (5%) met our marks. The highest step of one atom's removal didn't predict the measured activation energies of eight whole etches of Si and SiO₂, and missed our mark. Three of those, all by halogens or their atoms, had a stage for which no path to a stable product was found, and the other five were off by 0.8 eV on average (about 80%). These checks, and any counts of repeated searches, are from calculations in our DFT code, another code. The quickest 26 of 28 steps that were searched afresh in both codes had the same sort of outcome, though in one a search found only a part of the path. Their r²SCAN+rVV10 barriers and other energies differed by a mean 0.018 eV (under 2%), and by at most 0.05 eV but for two reaction energies (0.13 and 0.28 eV), whose searches probably found different products. The other 2 weren't compared. RPBE has no dispersion term, so can put a state that dispersion binds, as it does a large adsorbed molecule, far too high. The methods' agreement is therefore also counted without it. A value “on a cluster” is a hybrid's on the slab, corrected to the named method on a cluster that is cut from it, and so isn't independent of that hybrid's."}, {"for": ["none"], "about": "Plane-wave PAW DFT on slabs in VASP 6.6.1, with no zero-point terms. A learned potential proposed the structures, r²SCAN+rVV10 converged them, and any other method is a single point on those. Where 17 saddles from the same search were set against experiments, mostly for small molecules on silicon and metals, r²SCAN+rVV10's energy from the gas was off by 0.38 eV on average (70% of their mean size), and too low in 16. Against seven measured activation energies of eliminations from silanes, halodisilanes and germanes in the gas, r²SCAN+rVV10 with zero-point terms was off by 0.18 eV on average (8%), and missed our mark on the changes between like reactions (0.28 eV off, or about 100% of their mean size). On those molecules ωB97M-V (7%) and CCSD(T) (5%) met our marks. The highest step of one atom's removal didn't predict the measured activation energies of eight whole etches of Si and SiO₂, and missed our mark. Three of those, all by halogens or their atoms, had a stage for which no path to a stable product was found, and the other five were off by 0.8 eV on average (about 80%). These checks, and any counts of repeated searches, are from calculations in our DFT code, another code. The quickest 26 of 28 steps that were searched afresh in both codes had the same sort of outcome, though in one a search found only a part of the path. Their r²SCAN+rVV10 barriers and other energies differed by a mean 0.018 eV (under 2%), and by at most 0.05 eV but for two reaction energies (0.13 and 0.28 eV), whose searches probably found different products. The other 2 weren't compared. RPBE has no dispersion term, so can put a state that dispersion binds, as it does a large adsorbed molecule, far too high. The methods' agreement is therefore also counted without it."}]}, {"quantity": "the saddle's energy from the gas, in eV", "methods_and_checks": [{"for": ["HF", "H₂O"], "about": "Plane-wave PAW DFT on slabs in VASP 6.6.1, with no zero-point terms. A learned potential proposed the structures, r²SCAN+rVV10 converged them, and any other method is a single point on those. Where 17 saddles from the same search were set against experiments, mostly for small molecules on silicon and metals, r²SCAN+rVV10's energy from the gas was off by 0.38 eV on average (70% of their mean size), and too low in 16. Against seven measured activation energies of eliminations from silanes, halodisilanes and germanes in the gas, r²SCAN+rVV10 with zero-point terms was off by 0.18 eV on average (8%), and missed our mark on the changes between like reactions (0.28 eV off, or about 100% of their mean size). On those molecules ωB97M-V (7%) and CCSD(T) (5%) met our marks. The highest step of one atom's removal didn't predict the measured activation energies of eight whole etches of Si and SiO₂, and missed our mark. Three of those, all by halogens or their atoms, had a stage for which no path to a stable product was found, and the other five were off by 0.8 eV on average (about 80%). These checks, and any counts of repeated searches, are from calculations in our DFT code, another code. The quickest 26 of 28 steps that were searched afresh in both codes had the same sort of outcome, though in one a search found only a part of the path. Their r²SCAN+rVV10 barriers and other energies differed by a mean 0.018 eV (under 2%), and by at most 0.05 eV but for two reaction energies (0.13 and 0.28 eV), whose searches probably found different products. The other 2 weren't compared. RPBE has no dispersion term, so can put a state that dispersion binds, as it does a large adsorbed molecule, far too high. The methods' agreement is therefore also counted without it. A value “on a cluster” is a hybrid's on the slab, corrected to the named method on a cluster that is cut from it, and so isn't independent of that hybrid's."}, {"for": ["none"], "about": "Plane-wave PAW DFT on slabs in VASP 6.6.1, with no zero-point terms. A learned potential proposed the structures, r²SCAN+rVV10 converged them, and any other method is a single point on those. Where 17 saddles from the same search were set against experiments, mostly for small molecules on silicon and metals, r²SCAN+rVV10's energy from the gas was off by 0.38 eV on average (70% of their mean size), and too low in 16. Against seven measured activation energies of eliminations from silanes, halodisilanes and germanes in the gas, r²SCAN+rVV10 with zero-point terms was off by 0.18 eV on average (8%), and missed our mark on the changes between like reactions (0.28 eV off, or about 100% of their mean size). On those molecules ωB97M-V (7%) and CCSD(T) (5%) met our marks. The highest step of one atom's removal didn't predict the measured activation energies of eight whole etches of Si and SiO₂, and missed our mark. Three of those, all by halogens or their atoms, had a stage for which no path to a stable product was found, and the other five were off by 0.8 eV on average (about 80%). These checks, and any counts of repeated searches, are from calculations in our DFT code, another code. The quickest 26 of 28 steps that were searched afresh in both codes had the same sort of outcome, though in one a search found only a part of the path. Their r²SCAN+rVV10 barriers and other energies differed by a mean 0.018 eV (under 2%), and by at most 0.05 eV but for two reaction energies (0.13 and 0.28 eV), whose searches probably found different products. The other 2 weren't compared. RPBE has no dispersion term, so can put a state that dispersion binds, as it does a large adsorbed molecule, far too high. The methods' agreement is therefore also counted without it."}]}, {"quantity": "the adsorption energy, in eV", "methods_and_checks": [{"for": ["HF", "H₂O"], "about": "Plane-wave PAW DFT on slabs in VASP 6.6.1, with no zero-point terms. A learned potential proposed the structures, r²SCAN+rVV10 converged them, and any other method is a single point on those. Where 17 saddles from the same search were set against experiments, mostly for small molecules on silicon and metals, r²SCAN+rVV10's energy from the gas was off by 0.38 eV on average (70% of their mean size), and too low in 16. Against seven measured activation energies of eliminations from silanes, halodisilanes and germanes in the gas, r²SCAN+rVV10 with zero-point terms was off by 0.18 eV on average (8%), and missed our mark on the changes between like reactions (0.28 eV off, or about 100% of their mean size). On those molecules ωB97M-V (7%) and CCSD(T) (5%) met our marks. The highest step of one atom's removal didn't predict the measured activation energies of eight whole etches of Si and SiO₂, and missed our mark. Three of those, all by halogens or their atoms, had a stage for which no path to a stable product was found, and the other five were off by 0.8 eV on average (about 80%). These checks, and any counts of repeated searches, are from calculations in our DFT code, another code. The quickest 26 of 28 steps that were searched afresh in both codes had the same sort of outcome, though in one a search found only a part of the path. Their r²SCAN+rVV10 barriers and other energies differed by a mean 0.018 eV (under 2%), and by at most 0.05 eV but for two reaction energies (0.13 and 0.28 eV), whose searches probably found different products. The other 2 weren't compared. RPBE has no dispersion term, so can put a state that dispersion binds, as it does a large adsorbed molecule, far too high. The methods' agreement is therefore also counted without it. A value “on a cluster” is a hybrid's on the slab, corrected to the named method on a cluster that is cut from it, and so isn't independent of that hybrid's."}, {"for": ["none"], "about": "Plane-wave PAW DFT on slabs in VASP 6.6.1, with no zero-point terms. A learned potential proposed the structures, r²SCAN+rVV10 converged them, and any other method is a single point on those. Where 17 saddles from the same search were set against experiments, mostly for small molecules on silicon and metals, r²SCAN+rVV10's energy from the gas was off by 0.38 eV on average (70% of their mean size), and too low in 16. Against seven measured activation energies of eliminations from silanes, halodisilanes and germanes in the gas, r²SCAN+rVV10 with zero-point terms was off by 0.18 eV on average (8%), and missed our mark on the changes between like reactions (0.28 eV off, or about 100% of their mean size). On those molecules ωB97M-V (7%) and CCSD(T) (5%) met our marks. The highest step of one atom's removal didn't predict the measured activation energies of eight whole etches of Si and SiO₂, and missed our mark. Three of those, all by halogens or their atoms, had a stage for which no path to a stable product was found, and the other five were off by 0.8 eV on average (about 80%). These checks, and any counts of repeated searches, are from calculations in our DFT code, another code. The quickest 26 of 28 steps that were searched afresh in both codes had the same sort of outcome, though in one a search found only a part of the path. Their r²SCAN+rVV10 barriers and other energies differed by a mean 0.018 eV (under 2%), and by at most 0.05 eV but for two reaction energies (0.13 and 0.28 eV), whose searches probably found different products. The other 2 weren't compared. RPBE has no dispersion term, so can put a state that dispersion binds, as it does a large adsorbed molecule, far too high. The methods' agreement is therefore also counted without it."}], "members": [{"member": "HF", "note": "On its path the second molecule reacts by itself, and relays no proton, and the first only takes its place afterwards.", "r²SCAN+rVV10": -0.54, "CCSD(T) on a cluster": -0.41, "HSE06-D3(BJ)": -0.45, "rev-vdW-DF2": -0.46, "RPBE": -0.15, "ωB97M-V on a cluster": -0.44}, {"member": "H₂O", "r²SCAN+rVV10": -0.7, "CCSD(T) on a cluster": -0.56, "HSE06-D3(BJ)": -0.63, "rev-vdW-DF2": -0.63, "RPBE": -0.28, "ωB97M-V on a cluster": -0.59}, {"member": "none", "r²SCAN+rVV10": -0.16, "HSE06-D3(BJ)": -0.13, "rev-vdW-DF2": -0.13, "RPBE": -0.01}], "agreement": {"margin": 0.03, "all methods but CCSD(T) on a cluster and RPBE and ωB97M-V on a cluster": {"on_each_member's_sign": {"agree": 3, "disagree": 0}, "on_each_pair's_order": {"agree": 3, "disagree": 0}}, "all methods": {"on_each_member's_sign": {"agree": 2, "disagree": 0, "too_close_to_tell": 1}, "on_each_pair's_order": {"agree": 3, "disagree": 0}}, "HSE06-D3(BJ) against r²SCAN+rVV10": {"on_each_member's_sign": {"agree": 3, "disagree": 0}, "on_each_pair's_order": {"agree": 3, "disagree": 0}, "mean_difference": 0.0633, "mean_absolute_difference_as_percent_of_the_mean_size": 13.6, "mean_absolute_difference_in_changes_between_members_as_percent_of_their_mean_size": 11.1}, "rev-vdW-DF2 against r²SCAN+rVV10": {"on_each_member's_sign": {"agree": 3, "disagree": 0}, "on_each_pair's_order": {"agree": 3, "disagree": 0}, "mean_difference": 0.06, "mean_absolute_difference_as_percent_of_the_mean_size": 12.9, "mean_absolute_difference_in_changes_between_members_as_percent_of_their_mean_size": 9.3}, "RPBE against r²SCAN+rVV10": {"on_each_member's_sign": {"agree": 2, "disagree": 0, "too_close_to_tell": 1}, "on_each_pair's_order": {"agree": 3, "disagree": 0}, "mean_difference": 0.32, "mean_absolute_difference_as_percent_of_the_mean_size": 68.6, "mean_absolute_difference_in_changes_between_members_as_percent_of_their_mean_size": 50.0}, "CCSD(T) on a cluster against r²SCAN+rVV10": {"on_each_member's_sign": {"agree": 2, "disagree": 0}, "on_each_pair's_order": {"agree": 1, "disagree": 0}, "mean_difference": 0.135, "mean_absolute_difference_as_percent_of_the_mean_size": 21.8, "mean_absolute_difference_in_changes_between_members_as_percent_of_their_mean_size": 6.2}, "ωB97M-V on a cluster against r²SCAN+rVV10": {"on_each_member's_sign": {"agree": 2, "disagree": 0}, "on_each_pair's_order": {"agree": 1, "disagree": 0}, "mean_difference": 0.105, "mean_absolute_difference_as_percent_of_the_mean_size": 16.9, "mean_absolute_difference_in_changes_between_members_as_percent_of_their_mean_size": 6.2}}}, {"quantity": "the reaction energy, in eV", "methods_and_checks": [{"for": ["HF", "H₂O"], "about": "Plane-wave PAW DFT on slabs in VASP 6.6.1, with no zero-point terms. A learned potential proposed the structures, r²SCAN+rVV10 converged them, and any other method is a single point on those. Where 17 saddles from the same search were set against experiments, mostly for small molecules on silicon and metals, r²SCAN+rVV10's energy from the gas was off by 0.38 eV on average (70% of their mean size), and too low in 16. Against seven measured activation energies of eliminations from silanes, halodisilanes and germanes in the gas, r²SCAN+rVV10 with zero-point terms was off by 0.18 eV on average (8%), and missed our mark on the changes between like reactions (0.28 eV off, or about 100% of their mean size). On those molecules ωB97M-V (7%) and CCSD(T) (5%) met our marks. The highest step of one atom's removal didn't predict the measured activation energies of eight whole etches of Si and SiO₂, and missed our mark. Three of those, all by halogens or their atoms, had a stage for which no path to a stable product was found, and the other five were off by 0.8 eV on average (about 80%). These checks, and any counts of repeated searches, are from calculations in our DFT code, another code. The quickest 26 of 28 steps that were searched afresh in both codes had the same sort of outcome, though in one a search found only a part of the path. Their r²SCAN+rVV10 barriers and other energies differed by a mean 0.018 eV (under 2%), and by at most 0.05 eV but for two reaction energies (0.13 and 0.28 eV), whose searches probably found different products. The other 2 weren't compared. RPBE has no dispersion term, so can put a state that dispersion binds, as it does a large adsorbed molecule, far too high. The methods' agreement is therefore also counted without it. A value “on a cluster” is a hybrid's on the slab, corrected to the named method on a cluster that is cut from it, and so isn't independent of that hybrid's. A relay comes back unchanged, so it can't change this energy. Any differences here only show which forms of the surface and the product each case's search found."}, {"for": ["none"], "about": "Plane-wave PAW DFT on slabs in VASP 6.6.1, with no zero-point terms. A learned potential proposed the structures, r²SCAN+rVV10 converged them, and any other method is a single point on those. Where 17 saddles from the same search were set against experiments, mostly for small molecules on silicon and metals, r²SCAN+rVV10's energy from the gas was off by 0.38 eV on average (70% of their mean size), and too low in 16. Against seven measured activation energies of eliminations from silanes, halodisilanes and germanes in the gas, r²SCAN+rVV10 with zero-point terms was off by 0.18 eV on average (8%), and missed our mark on the changes between like reactions (0.28 eV off, or about 100% of their mean size). On those molecules ωB97M-V (7%) and CCSD(T) (5%) met our marks. The highest step of one atom's removal didn't predict the measured activation energies of eight whole etches of Si and SiO₂, and missed our mark. Three of those, all by halogens or their atoms, had a stage for which no path to a stable product was found, and the other five were off by 0.8 eV on average (about 80%). These checks, and any counts of repeated searches, are from calculations in our DFT code, another code. The quickest 26 of 28 steps that were searched afresh in both codes had the same sort of outcome, though in one a search found only a part of the path. Their r²SCAN+rVV10 barriers and other energies differed by a mean 0.018 eV (under 2%), and by at most 0.05 eV but for two reaction energies (0.13 and 0.28 eV), whose searches probably found different products. The other 2 weren't compared. RPBE has no dispersion term, so can put a state that dispersion binds, as it does a large adsorbed molecule, far too high. The methods' agreement is therefore also counted without it. A relay comes back unchanged, so it can't change this energy. Any differences here only show which forms of the surface and the product each case's search found."}], "members": [{"member": "HF", "note": "On its path the second molecule reacts by itself, and relays no proton, and the first only takes its place afterwards. It's to the lowest product found, which is at another bond or site than the path. The path's own is +0.08 eV in r²SCAN+rVV10.", "r²SCAN+rVV10": -0.07, "HSE06-D3(BJ)": 0.17, "rev-vdW-DF2": 0.05, "RPBE": 0.71}, {"member": "H₂O", "note": "It's to the lowest product found, which is at another bond or site than the path. The path's own is +0.08 eV in r²SCAN+rVV10.", "r²SCAN+rVV10": -0.07, "HSE06-D3(BJ)": 0.17, "rev-vdW-DF2": 0.05, "RPBE": 0.71}, {"member": "none", "note": "It's to the lowest product found, which is at another bond or site than the path. The path's own is +0.08 eV in r²SCAN+rVV10.", "r²SCAN+rVV10": -0.07, "HSE06-D3(BJ)": 0.17, "rev-vdW-DF2": 0.06, "RPBE": 0.72}], "agreement": {"margin": 0.03, "all methods but RPBE": {"on_each_member's_sign": {"agree": 0, "disagree": 3}, "on_each_pair's_order": {"agree": 0, "disagree": 0, "too_close_to_tell": 3}}, "all methods": {"on_each_member's_sign": {"agree": 0, "disagree": 3}, "on_each_pair's_order": {"agree": 0, "disagree": 0, "too_close_to_tell": 3}}, "HSE06-D3(BJ) against r²SCAN+rVV10": {"on_each_member's_sign": {"agree": 0, "disagree": 3}, "on_each_pair's_order": {"agree": 0, "disagree": 0, "too_close_to_tell": 3}, "mean_difference": 0.24, "mean_absolute_difference_as_percent_of_the_mean_size": 342.9, "mean_absolute_difference_in_changes_between_members_as_percent_of_their_mean_size": null}, "rev-vdW-DF2 against r²SCAN+rVV10": {"on_each_member's_sign": {"agree": 0, "disagree": 3}, "on_each_pair's_order": {"agree": 0, "disagree": 0, "too_close_to_tell": 3}, "mean_difference": 0.123, "mean_absolute_difference_as_percent_of_the_mean_size": 176.2, "mean_absolute_difference_in_changes_between_members_as_percent_of_their_mean_size": null}, "RPBE against r²SCAN+rVV10": {"on_each_member's_sign": {"agree": 0, "disagree": 3}, "on_each_pair's_order": {"agree": 0, "disagree": 0, "too_close_to_tell": 3}, "mean_difference": 0.783, "mean_absolute_difference_as_percent_of_the_mean_size": 1119.0, "mean_absolute_difference_in_changes_between_members_as_percent_of_their_mean_size": null}}}]}